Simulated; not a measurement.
{"formula": "MoPt", "space_group": "Pmma", "property": "pair of antisites", "of": {"defect": "Mo and Pt on each other's sites", "charge": 0}, "method": {"name": "r²SCAN supercell, relaxed in a fixed cell", "program": "dft", "known_error": "It wasn't checked against measurement; in seven tests a larger cell changed it by up to 0.34 eV, and may change it by more where the two atoms aren't neighbours or leave their sites."}, "notes": ["Two nearby atoms of unlike elements, from among Mo and Pt, were exchanged in a supercell of 48 atoms that repeats every 9.6 Å, and all atoms were relaxed in the fixed cell.", "The values leave out spin–orbit coupling."], "values": {"energy_to_exchange_two_nearby_atoms_eV": 1.04}, "structure": {"cell": {"a": 4.476, "b": 2.729, "c": 4.952}, "sites": [["Mo", "2e", 0.25, 0, 0.1623], ["Pt", "2f", 0.25, 0.5, 0.6632]], "relaxed_in": "r²SCAN", "starting_structure": "a calculated one from the Materials Project"}, "ground_state": {"method": "r²SCAN", "program": "dft", "energy_above_hull_meV_per_atom": 0, "magnetic_order": "none"}, "notes_on_the_results": {"notes": ["The cheapest pair is Mo–Pt (2.76 Å), whose exchange takes 1.04 eV.", "The mean distance to the atoms that were nearest to each site goes from 2.78 to 2.79 Å with Pt on Mo's site and from 2.78 to 2.77 Å with Mo on Pt's site.", "A learned potential (PET-OMat) gave DFT its first guesses, and found no other low minimum by pushing the atoms around this pair, leaving aside any in which it goes back. Also relaxed: Mo–Pt (2.82 Å), 0.31 eV higher."]}, "run_times": {"this_property": ["The learned potential PET-OMat, relaxations of a supercell with an antisite pair (48 atoms, 2 defect positions): 17 s on 16 vCPUs (Intel Xeon).", "r²SCAN relaxation in a fixed cell, 3 runs (48 atoms, 3×3×3 k-mesh): from 3.2 min (3 steps) to 7.7 min (5 steps) on 16 vCPUs (AMD EPYC), summing to 18 min.", "r²SCAN single point, 5 runs (48 atoms): from 3.4 min (3×3×3 k-mesh, spin-polarised) to 9.8 min (6×6×6 k-mesh) on 16 vCPUs, summing to 35 min.", "r²SCAN single point, 2 runs (4 atoms): 2 s (324 k-points) and 27 s (2,592 k-points) on 4 vCPUs (AMD EPYC).", "Together these used 14 vCPU-hours.", "Its runs, timed or not, include those on the perfect crystal."]}}